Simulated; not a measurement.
{"formula": "CaAl2S4", "space_group": "Pnma", "property": "Bader charges", "method": {"name": "r²SCAN, with Bader's analysis of the density", "program": "our DFT code", "known_error": "In our tests on over 100 crystals, our DFT code's and VASP's mean charges of an element differed by 0.01 e in the median, and by about 0.3 e at most, in perchlorates, where our DFT code's match a calculation with all the electrons."}, "notes": ["A Bader charge is not an oxidation state: in a salt it's usually smaller, and in an alloy it also counts how the atoms share the space.", "Our own script averages the atoms' charges, and gives any maximum of the density on a bond between two like atoms of a non-metal or metalloid to those atoms.", "The remaining notes are on the crystal's structure and ground state.", "The gap in r²SCAN is typically 20 to 30% too narrow, by our tests."], "caution": "The crystal's structure or ground state is in some doubt; see the notes after the results.", "values": {"mean_charges_e": {"Ca": 1.55, "Al": 2.36, "S": -1.56}, "mean_basin_volumes_Å3": {"Ca": 13.6, "Al": 5.1, "S": 31.8}}, "structure": {"cell": {"a": 13.52, "b": 7.402, "c": 6.031}, "sites": [["Ca", "4c", 0.2368, 0.25, 0.4981], ["Al", "4a", 0, 0, 0], ["Al", "4c", 0.4261, 0.25, 0.0925], ["S", "4c", 0.0702, 0.25, 0.2132], ["S", "4c", 0.4217, 0.25, 0.7218], ["S", "8d", 0.142, 0.508, 0.7565]], "relaxed_in": "r²SCAN", "starting_structure": "a guess, made by putting other elements into another crystal's structure, and relaxing or resizing it with learned potentials"}, "ground_state": {"method": "r²SCAN", "program": "our DFT code", "energy_above_hull_meV_per_atom": 29, "magnetic_order": "none"}, "notes_on_the_results": {"notes": ["The remaining notes are on the crystal's structure and ground state.", "The crystal lies 29 meV per atom above another structure of this formula, one from the Materials Project in space group Fddd."]}, "run_times": {"this_property": ["Our DFT code, r²SCAN single point with Bader charges (28 atoms, 64 k-points): 17 s on 16 vCPUs (AMD EPYC)."]}}